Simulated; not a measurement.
{"what": "Modifying a surface, as before an etch: added Cl, on bare In₀.₅Ga₀.₅As(110)", "coverage": "4 Cl atoms in the cell, which is 2.7 per nm², or 2/3 for each (1×1) cell of the unreconstructed face", "series": "The coverage changes, through 2, 4, 6, 8, 12, 16, 18 and 24 in the cell.", "method": "Plane-wave PAW DFT in our DFT code, with a smooth cutoff centred on 570 eV, a Γ-centred 3×3 mesh, a dipole correction, and Gaussian smearing of 0.02 eV, extrapolated to zero. Slabs and gases were relaxed in r²SCAN+rVV10. RPBE, rev-vdW-DF2 and HSE06 are single points on the r²SCAN+rVV10 structures and lattice, and of those only rev-vdW-DF2 has dispersion. The cell keeps the untreated lattice, so a modified layer can be strained. Energies have no zero-point, thermal or spin–orbit terms, and none is a barrier. Each slab's energy had a search for lower electronic states, spin-polarised ones included (a lighter one in HSE06). Each gas is the lowest of a few shapes, in each functional's own lowest spin, which needn't be the measured ground state.", "starting_surface": "Ga₁₅In₁₅As₃₀, over 145.8 Å². The slab was cut from the bulk crystal, with 5 atomic layers and a bare, relaxed back. The lowest 2 are held. The alloy is modelled as ordered, with alternate cube planes of In and Ga, so that the two alternate along the face's chains.", "search": "Basin hopping with short anneals, on the learned potentials PET-MAD-XS and PET-MAD-S (1.6), which have no spin, tried 4,029 structures, with the added atoms on the surface, in its bonds and beneath it. From the lowest, 200 more were tried on another learned potential. The surface's own atoms could move, but none was added or lost. A structure didn't count if a molecule had come off, if two like added atoms had bonded, if one lay among the held atoms, or if it stood over 6 Å above the starting top. DFT calculated 18 of them and relaxed 4, with PET-MAD-S choosing the optimiser's steps. The lowest in this cell needn't be the real surface's form, nor one that it can reach.", "known_errors": "This kind's check against measurements passed for structures, and missed for energies and levels. In r²SCAN+rVV10, 25 bond lengths of adatoms on metals, Si and Ge were off by a mean 1.3% (0.03 Å), and the commonest site was right in all 30 layers, though for I on Ni(100) the lowest structure was a rebuilt one, and not the measured overlayer. It overbound H, O, Cl and I on metals by a mean 12% of the bond to the free atom (0.41 eV in 14 cases, against a mark of 8%), and by 28% in the four with a halogen. On those 14, rev-vdW-DF2 erred by 12% and RPBE by 5%. They take the lowest calculated coverage, which can be below the measured one. In r²SCAN+rVV10, eight changes of a work function, ionisation energy or electron affinity were off by a mean 38% (0.51 eV, against a mark of 25%), and 11 of 12 measured signs were right. The largest error was 87% (2.6 eV), for O on diamond, where the search found a rebuilt layer that the real surface needn't have. No binding energy was checked on a semiconductor. Against nine measured enthalpies of reactions among main-group gases, the bare electronic energies were off by a mean 2% (0.16 eV) in r²SCAN+rVV10, 8% in RPBE, 5% in rev-vdW-DF2 and 2% in HSE06. Against four of tungsten's fluorides, which also lack spin–orbit coupling, r²SCAN+rVV10 overbound by a mean 7% (0.9 eV). Removal energies haven't been checked against measurements, and aren't etch rates. They can jump by several eV between coverages, with how well the hole heals. Of about 1,600 whose remaining atoms another calculation also reached, a fifth were over 10% lower with the rest in its lowest known form. RPBE's removal energies can be far below the others'. In one test each on Si, TiN and HfO₂, relaxing the slabs in RPBE at its own volume raised them by 1, 5 and 19% (up to 0.65 eV), which closed under a fifth of that difference. A second search, twice as hard and from another seed, ended over 0.05 eV a cell above or below the first in 3 of 78 plain overlayers, and in 33 of 76 rebuilt layers. Those 33 differed by a median 3% of the mean reaction energy (0.04 eV), and four by over 10%. On the same structures and one k-point, VASP differed from our DFT code by a mean 0.7% in both 173 reaction energies (0.01 eV) and 100 removal energies (0.03 eV). Lower structures can still have been missed. A rebuilt layer's shift of levels depends on the structure that its search ended in, which all the methods share. In 76 such layers a second search moved it by a mean 22% (0.24 eV) in r²SCAN+rVV10, and by up to 2 eV, with a change of sign. It moved 78 plain overlayers' shifts by a mean 4%, and seven of those by 0.05 to 0.5 eV.", "lowest_structure_in_r²SCAN+rVV10": "Back bonds broken in the cell: 4. Added atoms that lie beneath a neighbour: 0. Atoms other than H, N, O, S and halogens that lie over 1.2 Å from the starting places that they best match: 1 As (up to 3.1 Å) and 1 In (up to 3.4 Å; 1 lifted by over 1.5 Å, and at most 1.8). New bonds among the surface's own atoms: 2 As–As and 1 As–In.", "reaction_energies_eV (negative is downhill)": [{"reaction": "1/2 Cl₂(g) → Cl(surface)", "mean_from_the_starting_surface": {"r²SCAN+rVV10": -2.03, "RPBE": -1.57, "rev-vdW-DF2": -1.83, "HSE06": -1.8}, "methods_on_its_sign": "they agree", "mean_from_2_to_4_in_the_cell": {"r²SCAN+rVV10": -2.27, "RPBE": -1.65, "rev-vdW-DF2": -1.92, "HSE06": -2.07}}, {"reaction": "Cl(g) → Cl(surface)", "mean_from_the_starting_surface": {"r²SCAN+rVV10": -3.34, "RPBE": -2.87, "rev-vdW-DF2": -3.24, "HSE06": -3.11}, "methods_on_its_sign": "they agree"}, {"reaction": "HCl(g) → Cl(surface) + 1/2 H₂(g)", "mean_from_the_starting_surface": {"r²SCAN+rVV10": -1.07, "RPBE": -0.67, "rev-vdW-DF2": -0.97, "HSE06": -0.82}, "methods_on_its_sign": "they agree"}], "taking_off_an_atom": {"about": "The energy to take one atom of the surface into the gas, alone or with ligands from within 5 Å. PET-MAD-S ranked up to 12 unlike atoms that have enough within that reach, mostly with only their own and the nearest others, and DFT relaxed what the easiest of those left behind. That had no further search, so each value is an upper bound on its reaction's energy in this cell. A lone atom was taken from a modified site. Bonds and moves are net changes, since a like atom can drop into the hole. Only these products were tried.", "from_this_surface": [{"leaves_as": "InCl(g)", "its_unpaired_electrons_in_r²SCAN+rVV10": 0, "energy_eV": {"r²SCAN+rVV10": 2.59, "RPBE": 1.28, "rev-vdW-DF2": 1.89, "HSE06": 2.23}, "methods_on_the_sign": "they agree", "bonds_cut": {"As–In": 2, "In–Cl": 1}, "its_ligands": "It had 1 of its 1 ligand already.", "atoms_tried": 4, "largest_move_of_the_rest_Å": 0.62}, {"leaves_as": "InCl₃(g)", "its_unpaired_electrons_in_r²SCAN+rVV10": 0, "energy_eV": {"r²SCAN+rVV10": 3.26, "RPBE": 1.53, "rev-vdW-DF2": 2.7, "HSE06": 2.57}, "methods_on_the_sign": "they agree", "bonds_cut": {"As–In": 2, "In–Cl": 1, "Ga–Cl": 2}, "net_bonds_gained_by_the_rest": {"As–In": 1}, "its_ligands": "It had 2 of its 3 ligands, and took 1 from other atoms.", "atoms_tried": 1, "largest_move_of_the_rest_Å": 1.04}, {"leaves_as": "GaCl₃(g)", "its_unpaired_electrons_in_r²SCAN+rVV10": 0, "energy_eV": {"r²SCAN+rVV10": 3.21, "RPBE": 1.44, "rev-vdW-DF2": 2.7, "HSE06": 2.4}, "methods_on_the_sign": "they agree", "bonds_cut": {"As–Ga": 2, "In–Cl": 2, "Ga–Cl": 1}, "its_ligands": "It had 2 of its 3 ligands, and took 1 from other atoms.", "atoms_tried": 1, "largest_move_of_the_rest_Å": 0.98}, {"leaves_as": "AsCl₃(g)", "its_unpaired_electrons_in_r²SCAN+rVV10": 0, "energy_eV": {"r²SCAN+rVV10": 4.36, "RPBE": 2.64, "rev-vdW-DF2": 3.5, "HSE06": 3.71}, "methods_on_the_sign": "they agree", "bonds_cut": {"As–As": 2, "As–In": 1, "In–Cl": 2, "Ga–Cl": 2}, "net_bonds_gained_by_the_rest": {"As–In": 1}, "its_ligands": "It had none of its 3 ligands, and took 3 from other atoms.", "atoms_tried": 2, "largest_move_of_the_rest_Å": 2.07}], "from_the_starting_surface": [{"leaves_as": "In(g)", "its_unpaired_electrons_in_r²SCAN+rVV10": 1, "energy_eV": {"r²SCAN+rVV10": 4.52, "RPBE": 3.35, "rev-vdW-DF2": 3.91, "HSE06": 4.22}, "methods_on_the_sign": "they agree", "bonds_cut": {"As–In": 3}, "net_bonds_gained_by_the_rest": {"As–As": 1}, "atoms_tried": 2, "largest_move_of_the_rest_Å": 1.39}]}, "the_modified_layer": {"about": "All in r²SCAN+rVV10, as means over each group. For the surface's own atoms, two numbers are the values before and after the modification. Bonds are judged by distance. A back bond joins two of the starting surface's atoms, other than H and terminal groups, and counts as broken once it's 25% longer or another atom has gone into it. ICOHP (more negative for a stronger covalent bond, and not a bond energy) and the bond order ICOBI come from our DFT code's own, still provisional projection, and compare only between bonds of the same elements. Bader's charges are left out where their basins are in doubt. Löwdin's depend on the projection, and show only trends.", "added_atoms": [{"atoms": "2 Cl, bonded to 1 Ga and 1 In", "height_over_those_Å": 1.04, "Bader_charge_e": -0.62, "Löwdin_charge_e": -0.19, "Cl–In": {"length_Å": 2.561, "ICOHP_eV": -3.43, "ICOBI": 0.5}, "Cl–Ga": {"length_Å": 2.356, "ICOHP_eV": -4.31, "ICOBI": 0.58}}, {"atoms": "1 Cl, bonded to 1 In", "height_over_those_Å": 2.17, "Bader_charge_e": -0.6, "Löwdin_charge_e": -0.32, "Cl–In": {"length_Å": 2.34, "ICOHP_eV": -5.77, "ICOBI": 0.88}}, {"atoms": "1 Cl, bonded to 1 Ga", "height_over_those_Å": 1.88, "Bader_charge_e": -0.59, "Löwdin_charge_e": -0.25, "Cl–Ga": {"length_Å": 2.152, "ICOHP_eV": -6.82, "ICOBI": 0.93}}], "lowest_and_highest_added_atom_over_the_starting_top_Å": [-0.52, 3.19], "mean_distance_to_the_nearest_like_added_atom_Å": {"Cl": 3.66}, "the_surface's_atoms": [{"atoms": "1 Ga, bonded to 1 Cl of the added atoms", "rise_Å": 0.3, "Bader_charge_e": [0.67, 0.85], "change_of_Löwdin_charge_e": -0.03, "back_bonds_an_atom": {"before": 3.0, "kept": 3.0}, "kept_back_bonds": {"to": "As", "length_Å": [2.428, 2.453], "ICOHP_eV": [-5.44, -5.07], "ICOBI": [0.952, 0.848]}}, {"atoms": "1 Ga, bonded to 2 Cl of the added atoms", "rise_Å": 0.37, "Bader_charge_e": [0.67, 1.19], "change_of_Löwdin_charge_e": 0.18, "back_bonds_an_atom": {"before": 3.0, "kept": 2.0, "broken": 1.0}, "kept_back_bonds": {"to": "As", "length_Å": [2.429, 2.434], "ICOHP_eV": [-5.35, -5.12], "ICOBI": [0.921, 0.807]}}, {"atoms": "1 In, bonded to 1 Cl of the added atoms", "rise_Å": -0.29, "Bader_charge_e": [0.79, 0.96], "change_of_Löwdin_charge_e": 0.15, "back_bonds_an_atom": {"before": 4.0, "kept": 3.0, "broken": 1.0}, "kept_back_bonds": {"to": "As", "length_Å": [2.636, 2.584], "ICOHP_eV": [-4.23, -4.6], "ICOBI": [0.744, 0.815]}}, {"atoms": "1 lifted In, bonded to 2 Cl of the added atoms", "rise_Å": 1.75, "Bader_charge_e": [0.74, 1.18], "change_of_Löwdin_charge_e": 0.19, "back_bonds_an_atom": {"before": 3.0, "kept": 1.0, "broken": 2.0, "new": {"As": 1.0}}, "kept_back_bonds": {"to": "As", "length_Å": [2.603, 2.652], "ICOHP_eV": [-4.79, -4.29], "ICOBI": [0.948, 0.824]}}], "broken_back_bonds_in_the_cell": 4}, "levels_eV": {"about": "The edges are the highest filled and lowest empty levels on the mesh, from the vacuum over the top face. The whole slab's are often states of its untreated back, so the upper half's take only levels with a third or more of their weight above about the starting slab's middle, and can jump by 1 eV or more as a level crosses that share. They are a thin slab's, which may be surface states, and aren't the bulk's ionisation energy or electron affinity.", "edges": {"r²SCAN+rVV10": {"before": {"whole_slab": [-5.14, -4.0], "upper_half": [-5.14, -4.0]}, "after": {"whole_slab": [-6.09, -4.89], "upper_half": [-6.09, -4.89]}}, "HSE06": {"before": {"whole_slab": [-5.28, -3.83], "upper_half": [-5.28, -3.83]}, "after": {"whole_slab": [-6.28, -4.74], "upper_half": [-6.28, -4.74]}}}, "rise_of_the_vacuum_level_over_the_held_atoms'_potential": {"r²SCAN+rVV10": 0.95, "RPBE": 0.96, "rev-vdW-DF2": 0.94, "HSE06": 0.99}}, "other_structures": {"others_that_r²SCAN+rVV10_relaxed_to_within_0.01_to_0.2_eV_a_cell": 0, "some_with_other_sites_or_bonds (which needn't be the next lowest)": [{"r²SCAN+rVV10_energy_above_this_one_eV_a_cell": 0.37, "added_atoms": "2 Cl bonded to 1 Ga; 2 Cl bonded to 1 Ga and 1 In. Broken bonds of the surface's own: 4. New ones: 3."}, {"r²SCAN+rVV10_energy_above_this_one_eV_a_cell": 2.0, "added_atoms": "2 Cl bonded to 1 Ga; 1 Cl bonded to 1 As; 1 Cl bonded to 1 In. Broken bonds of the surface's own: 0."}]}, "structure": {"about": "Relaxed in r²SCAN+rVV10, in Cartesian Å, and without its 36 deepest atoms.", "cell": [[10.16, 0.0, 0.0], [-0.061, 14.347, 0.0], [0.0, 0.0, 28.0]], "added": ["Cl 7.91 12.71 14.16", "Cl 2.85 11.14 12.39", "Cl 6.23 1.24 12.30", "Cl 3.01 14.03 10.45"], "others": ["In 7.65 13.54 11.99", "As 9.60 9.41 11.02", "As 6.12 4.71 11.00", "As 2.69 7.37 10.80", "As 9.38 2.37 10.70", "As 9.82 14.33 10.67", "As 6.11 11.96 10.53", "Ga 3.69 11.78 10.51", "Ga 6.95 2.50 10.43", "In 3.68 5.03 10.28", "In 7.18 9.60 10.23", "Ga 0.37 7.35 10.14", "In 0.03 10.70 8.76", "In 6.79 5.80 8.71", "As 9.43 5.74 8.67", "As 2.67 10.61 8.63", "Ga 0.03 3.36 8.62", "Ga 3.41 8.24 8.61", "As 6.13 1.03 8.61", "As 9.25 13.19 8.54", "As 2.50 3.52 8.52", "As 5.89 8.26 8.45", "Ga 6.80 13.03 8.43", "In 3.58 1.16 8.40"]}, "run_times": ["r²SCAN+rVV10 relaxation of the starting surface in our DFT code, with other functionals' single points (60 atoms): 1,333 s on 16 vCPUs (Intel Xeon).", "r²SCAN+rVV10 relaxations of a gas in our DFT code, with other functionals' single points, 9 runs (1 to 4 atoms): 29 to 690 s each on 8 vCPUs (AMD EPYC, Intel Xeon).", "relaxations with the treatment undone, on the learned potential PET-MAD-S (1.6): 36 s on 16 vCPUs (Intel Xeon Platinum 8259CL).", "r²SCAN+rVV10 relaxations of the surfaces that products leave behind, in our DFT code, with other functionals' single points (59 atoms): 1,832 s on 16 vCPUs (AMD EPYC).", "HSE06 single points in our DFT code, from r²SCAN+rVV10's states (60 atoms): 88 s on one H200.", "basin hopping on the learned potentials PET-MAD-XS and PET-MAD-S (1.6), 2 runs (64 atoms): 420 to 442 s each on 16 vCPUs (Intel Xeon).", "random changes to structures, with no calculation: 3 s on 4 vCPUs (Intel Xeon).", "relaxations with a learned potential, and not DFT (64 atoms): 22 s on one shared H100.", "r²SCAN+rVV10 relaxations of a coverage's candidates in our DFT code, with other functionals' single points (64 atoms): 3,398 s on 16 vCPUs (AMD EPYC).", "r²SCAN+rVV10 relaxations of the surfaces that products leave behind, in our DFT code, with other functionals' single points (60 atoms): 8,012 s on 32 vCPUs (Intel Xeon).", "HSE06 single points in our DFT code, from r²SCAN+rVV10's states (64 atoms): 9,359 s on 32 vCPUs (AMD EPYC).", "a look for atoms to remove, on the learned potential PET-MAD-S (1.6): 43 s on 32 vCPUs (AMD EPYC 9755)."]}